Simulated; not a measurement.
{"formula": "C13H9FO3", "space_group": "P-1", "property": "Bader charges", "method": {"name": "r²SCAN+rVV10, with Bader's analysis of the density", "program": "our DFT code", "known_error": "In our tests on over 100 crystals, our DFT code's and VASP's mean charges of an element differed by 0.01 e in the median, and by about 0.3 e at most, in perchlorates, where our DFT code's match a calculation with all the electrons."}, "notes": ["Sites are numbered by element in the order of the structure's list, and are given only where an element's atoms differ by 0.05 e or more.", "A Bader charge is not an oxidation state: in a salt it's usually smaller, and in an alloy it also counts how the atoms share the space.", "Our own script averages the atoms' charges, and gives any maximum of the density on a bond between two like atoms of a non-metal or metalloid to those atoms.", "The remaining notes are on the crystal's structure and ground state.", "In a crystal of molecules, the gap in r²SCAN+rVV10 was typically 35 to 45% narrower than by G₀W₀ in our tests."], "structure": {"cell": {"a": 5.707, "b": 7.746, "c": 11.906, "alpha": 91.19, "beta": 97.84, "gamma": 104.77}, "sites": [["C", "2i", 0.014, 0.3426, 0.3224], ["C", "2i", 0.0919, 0.6543, 0.2864], ["C", "2i", 0.0973, 0.3295, 0.6548], ["C", "2i", 0.1497, 0.4906, 0.2756], ["C", "2i", 0.1815, 0.6444, 0.6216], ["C", "2i", 0.2291, 0.6969, 0.0554], ["C", "2i", 0.2346, 0.4789, 0.6104], ["C", "2i", 0.2789, 0.1134, 0.9237], ["C", "2i", 0.3196, 0.8015, 0.57], ["C", "2i", 0.3474, 0.7945, 0.1557], ["C", "2i", 0.3585, 0.6912, 0.9653], ["C", "2i", 0.3979, 0.2136, 0.0219], ["C", "2i", 0.4093, 0.1095, 0.8337], ["H", "2i", 0.0612, 0.2161, 0.3169], ["H", "2i", 0.0365, 0.6284, 0.0479], ["H", "2i", 0.0889, 0.039, 0.9171], ["H", "2i", 0.1316, 0.1996, 0.6434], ["H", "2i", 0.2998, 0.4798, 0.2319], ["H", "2i", 0.2716, 0.6186, 0.8854], ["H", "2i", 0.3239, 0.0321, 0.7553], ["H", "2i", 0.3817, 0.4661, 0.5652], ["H", "2i", 0.4075, 0.1091, 0.5104], ["O", "2i", 0.2205, 0.8078, 0.2454], ["O", "2i", 0.2626, 0.9454, 0.5692], ["O", "2i", 0.4927, 0.2224, 0.4755], ["F", "2i", 0.2723, 0.2164, 0.1104]], "relaxed_in": "r²SCAN+rVV10", "starting_structure": "a measured one from the Crystallography Open Database"}, "values": {"mean_charges_e": {"C": 0.23, "H": 0.15, "O": -1.23, "F": -0.7}, "charges_of_unlike_sites_e": {"C1": -0.02, "C2": 0.47, "C3": 0.0, "C4": -0.01, "C5": -0.01, "C6": -0.01, "C7": -0.02, "C8": 0.02, "C9": 1.63, "C10": 0.46, "C11": 0.01, "C12": 0.46, "C13": 0.01, "H1": 0.09, "H2": 0.07, "H3": 0.1, "H4": 0.1, "H5": 0.09, "H6": 0.09, "H7": 0.11, "H8": 0.1, "H9": 0.66, "O1": -1.18, "O2": -1.26, "O3": -1.24}, "mean_basin_volumes_Å3": {"C": 10.1, "H": 5.6, "O": 16.4, "F": 16.5}}, "ground_state": {"method": "r²SCAN+rVV10", "program": "our DFT code", "energy_above_hull_meV_per_atom": 236, "magnetic_order": "none"}, "run_times": {"this_property": ["Our DFT code, r²SCAN+rVV10 single point with Bader charges (52 atoms, 100 k-points): 38 s on 16 vCPUs (AMD EPYC)."]}}